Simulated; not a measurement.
{"material": "I-42d SiO₂(110) on P6₃/mmc Ru(10-11)", "what": "A dielectric film's permittivity, and the inverse capacitance of its ideal interface, calculated in r²SCAN+rVV10", "check_against_measurements": "The interface capacitance from this method failed its check against measurements, so it is only an ideal, abrupt interface's and shouldn't be taken for a real device's. On six measured capacitors it did worse than guessing, being about 60 m²/F too low for two of amorphous Al₂O₃, for which sapphire stood in, and from 7 too low to 9 too high for the others. The permittivities were far better than guessing, but also missed the bars that were set beforehand: the static one through a few crystals with soft modes, and the electronic one narrowly.", "cell": {"method": "Both lattices are from r²SCAN+rVV10 in VASP, and the electrode is strained to fit the film. This is the pair's smallest fit, whose faces needn't be those that would grow. The learned potential PET-MAD, with D3's dispersion, relaxed 32 placings and chose the endings and how the two lie. r²SCAN+rVV10 in our DFT code then relaxed the stack to 0.01 eV/Å, within any symmetry that it nearly had, and with the electrode's last 3 Å held where that potential left it. The DFT runs have no spin. It wasn't searched for unstable modes, and nothing tests whether the two would react.", "film": {"bulk_lattice_lengths_A": [4.886, 4.886, 7.298], "atoms": 117, "thickness_between_outer_atoms_A": 21.5, "plane_at_the_interface_before_relaxing": "3 Si and 3 O"}, "electrode": {"bulk_lattice_lengths_A": [2.699, 2.699, 4.267], "atoms": 60, "thickness_between_outer_atoms_A": 8.5, "plane_at_the_interface_before_relaxing": "12 Ru", "strain_in_the_plane": "−0.4% and −3.6%"}, "shortest_distance_across": "2.07 Å, from the electrode's Ru to the film's O"}, "definitions": "The permittivity is along the film's normal. For a film of thickness t, 1/C per area is t/(ε ε₀) plus this one interface's inverse capacitance, and a capacitor's other interface adds its own. t counts from where the film would begin if all its atoms had the density of its middle, and each Å by which that plane is moved into the film adds 11.29/ε m²/F. A negative value only means that the film acts thinner than t. The added oxide thickness is the same quantity in Å of SiO₂. The electrode's imperfect screening is included. A small part of that, the Fermi level's rise within its bands, was worked out from its levels outside the program. Here t counts from 0.93 Å above the electrode's highest atom. Our DFT code's own output counts t from the input's dielectric_boundary, midway between the two sides, and lacks that small part, so it prints another value.", "with_relaxed_ions": {"method": "r²SCAN+rVV10, on 5×2 k-points with 0.15 eV of Gaussian smearing. A charged sheet over the film draws in 3×10¹² electrons per cm², and the values come from a straight line through the potential's change in the film. The ions relax in its field, at 0 K, with the film free along its normal and in shear but clamped in its plane. Constant forces cancel those that the first relaxation left.", "program": "Our DFT code (PAW, 500 eV)", "known_error": "The permittivity was a median of 4% from measurements at room temperature, on 39 crystals, but four of the five measured above 30 came out 18 to 110% too high. The inverse capacitance failed its check, and in trials on about 40 stacks a thicker film, a tighter relaxation or an electrode's finer k-mesh moved it by up to 0.8 m²/F, but for one that then fell into another structure.", "errors_from_the_lines_bend_and_any_leak_alone": {"permittivity": 0.01, "inverse_capacitance_m2_per_F": 0.1}, "static_permittivity": 3.78, "inverse_interface_capacitance_m2_per_F": -2.6, "added_oxide_thickness_A": -0.9}, "with_frozen_ions": {"method": "r²SCAN+rVV10, on 5×2 k-points with 0.15 eV of Gaussian smearing. A charged sheet over the film draws in 3×10¹² electrons per cm², and the values come from a straight line through the potential's change in the film. The ions are frozen.", "program": "Our DFT code (PAW, 500 eV)", "known_error": "The permittivity was 5% too high on average, against 36 measured crystals. This inverse capacitance wasn't compared with measurements. A k-mesh twice as fine moved it by up to 0.3 m²/F on ten electrodes. VASP repeated it within 0.5 on five of the six stacks that had a value in both codes.", "errors_from_the_lines_bend_and_any_leak_alone": {"permittivity": 0.002, "inverse_capacitance_m2_per_F": 0.05}, "electronic_permittivity": 2.2, "inverse_interface_capacitance_m2_per_F": -2.9, "added_oxide_thickness_A": -1.0}, "bulk_crystal": {"method": "The dielectric response of the film's bulk crystal in r²SCAN+rVV10, along the film's normal, at 0 K and in a fixed cell", "program": "our DFT code", "known_error": "Against measurements, the electronic value was 5% too high on average (41 crystals). The static one was a median of 5% off (43), but up to 60% too high where a mode is soft, and over three times too high in rutile.", "pressure_at_this_lattice_GPa": -0.3, "static_permittivity": 3.75, "electronic_permittivity": 2.2}, "structure": {"about": "As relaxed above. The first 117 atoms are the film's.", "cell_in_the_plane_A": [[5.025, 0.0], [-0.824, 15.052]], "symbols": "O Si O O Si O O Si O O Si O O Si O O Si O O Si O O Si O O Si O O Si O O Si O O Si O O Si O O Si O O Si O O Si O O Si O O Si O O Si O O Si O O Si O O Si O O Si O O Si O O Si O O Si O O Si O O Si O O Si O O Si O O Si O O Si O O Si O O Si O O Si O O Si O O Si O O Si O O Si O Ru Ru Ru Ru Ru Ru Ru Ru Ru Ru Ru Ru Ru Ru Ru Ru Ru Ru Ru Ru Ru Ru Ru Ru Ru Ru Ru Ru Ru Ru Ru Ru Ru Ru Ru Ru Ru Ru Ru Ru Ru Ru Ru Ru Ru Ru Ru Ru Ru Ru Ru Ru Ru Ru Ru Ru Ru Ru Ru Ru", "positions_A": "3.02 4.51 37.46; 3.73 14.93 36.69; 0.16 1.34 36.47; 0.13 3.91 35.80; -0.07 2.40 35.27; 3.46 2.15 34.72; 0.94 2.15 34.05; 2.44 2.43 33.51; 2.61 3.95 33.02; 2.73 1.44 32.27; 1.69 14.96 31.81; 0.76 4.63 31.30; 3.27 4.68 30.55; -0.83 14.96 30.10; 0.16 1.44 29.61; 0.06 3.93 28.82; -0.16 2.40 28.36; 3.34 2.15 27.88; 0.83 2.10 27.12; 2.34 2.40 26.64; 2.49 3.94 26.17; 2.68 1.44 25.40; 2.52 -0.10 24.92; 0.70 4.75 24.43; 3.22 4.53 23.68; -0.81 14.95 23.19; 0.23 1.43 22.73; 0.15 3.95 21.98; -0.06 2.42 21.49; 3.43 2.23 21.03; 0.94 2.08 20.26; 2.44 2.45 19.78; 2.46 4.00 19.32; 2.97 1.51 18.58; 2.26 15.05 18.03; 0.56 4.90 17.71; 3.10 4.76 16.89; 0.72 0.07 16.24; 0.98 1.71 16.01; 2.73 9.53 37.46; 4.28 4.90 36.72; -0.13 6.37 36.49; -0.17 8.93 35.79; -0.36 7.41 35.28; 3.17 7.15 34.72; 0.65 7.16 34.05; 2.15 7.44 33.52; 2.33 8.97 33.04; 2.43 6.47 32.27; 2.27 4.93 31.78; 0.48 9.65 31.31; 3.00 9.65 30.56; -0.24 4.92 30.06; -0.01 6.44 29.57; -0.17 8.96 28.83; -0.34 7.43 28.34; 3.18 7.13 27.85; 0.67 7.17 27.10; 2.19 7.42 26.61; 2.39 8.95 26.13; 2.51 6.44 25.37; 2.23 4.91 24.91; 0.51 9.66 24.46; 3.02 9.74 23.68; -0.32 4.92 23.19; -0.32 6.46 22.70; -0.17 8.98 21.98; -0.57 7.49 21.49; 2.91 7.47 21.04; 0.40 7.11 20.26; 1.88 7.56 19.79; 1.81 9.07 19.24; 2.39 6.56 18.63; 2.11 5.04 18.14; -0.07 10.00 17.58; 2.43 9.72 16.76; 4.61 5.27 16.46; 4.56 6.90 16.10; 2.47 14.54 37.43; 3.98 9.92 36.72; -0.42 11.38 36.50; -0.42 13.94 35.77; -0.63 12.41 35.27; 2.90 12.16 34.71; 0.39 12.13 34.05; 1.87 12.44 33.51; 2.02 13.98 33.05; 2.18 11.47 32.25; 2.00 9.94 31.79; 0.17 14.70 31.34; 2.68 14.66 30.57; -0.51 9.93 30.07; -0.33 11.46 29.60; -0.47 13.98 28.87; 4.36 12.46 28.37; 2.83 12.20 27.90; 0.32 12.19 27.13; 1.84 12.46 26.66; 2.03 13.99 26.16; 2.19 11.48 25.43; 2.02 9.96 24.93; 0.19 14.64 24.42; 2.70 14.70 23.68; -0.48 9.98 23.21; -0.24 11.50 22.74; -0.53 13.98 21.93; 4.88 12.49 21.47; 3.87 11.99 20.30; 1.38 12.48 20.93; 2.45 12.51 19.73; 2.67 14.03 19.20; 1.91 11.58 18.52; 1.48 10.10 18.05; 0.80 14.61 17.50; 3.35 14.97 16.80; 3.97 10.18 16.27; 3.83 11.82 15.99; 2.81 5.42 6.00; 0.29 6.08 6.26; 1.41 4.44 7.99; 3.92 5.11 8.28; 0.67 5.99 10.07; 2.48 4.15 10.39; 4.24 5.02 12.12; 1.78 5.71 12.47; 2.85 4.07 14.18; 0.34 4.69 14.34; 2.11 2.91 6.00; 4.62 3.57 6.26; 0.71 1.94 7.99; 3.22 2.61 8.28; -0.04 3.49 10.05; 1.77 1.64 10.38; 3.54 2.53 12.12; 1.06 3.16 12.44; 2.16 1.58 14.21; 4.65 2.25 14.52; 1.41 0.40 6.00; 3.92 1.07 6.26; 4.21 14.48 7.99; 2.52 0.10 8.28; 4.29 0.97 10.07; 0.25 14.19 10.40; 2.84 0.01 12.17; 0.30 0.69 12.49; 0.62 14.09 14.17; 3.09 14.76 14.47; -0.11 12.94 6.00; 2.39 13.61 6.26; 3.51 11.97 7.99; 1.00 12.64 8.28; 2.75 13.52 10.05; -0.46 11.68 10.39; 1.31 12.55 12.10; 3.83 13.23 12.49; -0.03 11.61 14.20; 2.43 12.26 14.53; 4.21 10.44 6.00; 1.69 11.10 6.26; 2.81 9.46 7.99; 0.30 10.13 8.28; 2.06 11.00 10.08; 3.88 9.17 10.40; 0.64 10.05 12.19; 3.12 10.73 12.50; 4.26 9.10 14.16; 1.75 9.72 14.50; 3.51 7.93 6.00; 0.99 8.59 6.26; 2.11 6.95 7.99; -0.40 7.62 8.28; 1.37 8.50 10.07; 3.19 6.66 10.38; -0.06 7.52 12.14; 2.45 8.21 12.50; 3.53 6.61 14.21; 0.97 7.20 14.50"}, "run_times": ["structure search with the learned potential PET-MAD and D3 (177 atoms): 426 s on 16 vCPUs (AMD EPYC).", "r²SCAN+rVV10 relaxation of the stack in our DFT code (177 atoms): 707 s on 32 vCPUs (AMD EPYC).", "r²SCAN+rVV10 gating of the stack with frozen ions in our DFT code (177 atoms): 461 s on 32 vCPUs (AMD EPYC).", "r²SCAN+rVV10 gating of the stack with relaxed ions in our DFT code (177 atoms): 2,380 s on 60 vCPUs (Intel Xeon).", "r²SCAN+rVV10 dielectric response of the bulk crystal in our DFT code (6 atoms): 30 s on 16 vCPUs (AMD EPYC)."]}